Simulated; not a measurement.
{"formula": "CsReCl6", "space_group": "R-3", "property": "relaxed structure and formation energy", "method": {"name": "r²SCAN+rVV10", "program": "dft"}, "notes": ["The values with spin–orbit coupling rest on a further run, with no atom moved and the spins started along c. All the others leave it out.", "The hull is built from a list of measured and predicted phases of these elements, in the same method. Most of those were relaxed by a learned potential and then loosely by DFT, which in a few left the potential's cell as it was.", "In our tests the cohesive energies of 22 transition metals missed by 0.4 eV per atom on average, and a compound carries its elements' errors in proportion.", "The states at the Fermi level are averaged over about 0.1 eV.", "The formation energy is relative to bcc Cs, hcp Re and Cl₂ molecules.", "Without a U, r²SCAN+rVV10 can turn an insulating oxide or halide with moments into a metal.", "The magnetic orders were compared without spin–orbit coupling, which is strong on Re, and can change which is lowest.", "r²SCAN+rVV10 can give a metal moments that are too large, or that the real one lacks, and can choose the wrong order."], "caution": "Some of these results are doubtful; see the notes after them.", "structure": {"cell": {"a": 9.246, "c": 8.751}, "sites": [["Cs", "3a", 0, 0, 0], ["Re", "3b", 0, 0, 0.5], ["Cl", "18f", 0.046, 0.2235, 0.6531]], "relaxed_in": "r²SCAN+rVV10", "before_relaxation": {"source": "a calculated one, made by putting other elements into a structure from the Materials Project or the Crystallography Open Database and relaxing it with the learned potential PET-OMat", "space_group": "R-3", "cell": {"a": 9.973, "c": 9.021}, "sites": [["Cs", "3a", 0, 0, 0], ["Re", "3b", 0, 0, 0.5], ["Cl", "18f", 0.0722, 0.2164, 0.6497]]}}, "values": {"formation_energy_eV_per_atom": -1.314, "energy_above_hull_meV_per_atom": 6, "cohesive_energy_eV_per_atom": 3.4, "band_gap_eV": 0.0, "states_at_fermi_level_per_eV_per_atom": 0.48, "unenhanced_sommerfeld_coefficient_mJ_per_K2_per_mol_of_atoms": 1.13, "density_g_per_cm3": 4.09, "volume_Å3_per_atom": 27.0, "magnetic_order": "ferromagnetic", "kind_of_order_is_decided_in_this_method": true, "net_moment_μB_per_formula_unit": 2.0, "formation_energy_with_spin_orbit_eV_per_atom": -1.312, "band_gap_with_spin_orbit_eV": 0.0, "states_at_fermi_level_with_spin_orbit_per_eV_per_atom": 0.35, "dimensions_of_bonding": 3, "is_polar": false, "nearest_neighbours_Å": {"Re–Cl": 2.32, "Cs–Cl": 3.58}, "neighbours": {"Cs": "12 Cl (6 at 3.58 and 6 at 3.60 Å) [CsCl₁₂ cuboctahedron]", "Re": "6 Cl at 2.32 Å [ReCl₆ octahedron]", "Cl": "1 Re at 2.32 Å and 2 Cs at 3.58 and 3.60 Å"}, "lowest_mixture_of_other_formulas": [{"formula": "Cs2ReCl6", "space_group": "Fm-3m", "share_of_atoms": 0.562, "formation_energy_eV_per_atom": -1.718, "structure_is_from": "the Materials Project"}, {"formula": "ReCl6", "space_group": "R-3", "share_of_atoms": 0.438, "formation_energy_eV_per_atom": -0.808, "structure_is_from": "the Materials Project"}], "energy_above_that_mixture_meV_per_atom": 6}, "notes_on_the_results": {"notes": ["DFT reaches this structure both by itself and after a learned potential has taken the relaxation's first steps. No distortion of lower symmetry was looked for, except any that an order of spins or orbitals brings, so the crystal may be unstable against one.", "Another structure of this formula, one from OQMD in space group C2/c, lies 5 meV per atom below the crystal, which counts as a tie, and has nearly the same volume.", "The Re ions lie on a symmetry axis and, by a rough count from the net moment, may have their d level partly filled. Uniform strains that split it led to no clearly lower state, but no run started from a Jahn–Teller distortion that alternates from ion to ion. So r²SCAN+rVV10 could have missed a gap that needs such a distortion, or an order of the orbitals or charges."], "on_the_method": {"known_error": "On compounds with a large volume per atom in our tests, it missed measured formation enthalpies by 0.06 eV per atom and volumes by 1.7% on average. Its competing phases and elements may have used any of our builds. Put on one zero, their energies agreed within 0.13 meV per atom in nine of ten, but about one magnetic run in fifty ended in another state."}}, "run_times": {"relaxation_and_ground_state": ["The learned potential PET-MAD, first guess at the structure, which DFT may not use (8 atoms): 11 s on 4 vCPUs (AMD EPYC).", "r²SCAN+rVV10 single point, 8 runs (8 atoms): from 5 s (100 k-points, light settings) to 10 s (112 k-points, spin-polarised, light settings) on 4 vCPUs, summing to 63 s.", "r²SCAN+rVV10 single point, 12 runs (spin-polarised): from 5 s (8 atoms, 4×4×4 k-mesh, light settings) to 47 s (32 atoms, 128 k-points) on 16 vCPUs, summing to 3.3 min.", "r²SCAN+rVV10 relaxation, 5 runs (spin-polarised): from 6 s (8 atoms, 81 k-points, 2 steps) to 46 s (16 atoms, 108 k-points, 5 steps) on 16 vCPUs, summing to 1.9 min.", "r²SCAN+rVV10 single point (16 atoms, 50 k-points, spin-polarised, light settings): 9 s on 16 vCPUs (AMD EPYC).", "r²SCAN+rVV10 single point with band energies, 3 runs (8 atoms, 8×8×8 k-mesh, spin-polarised): from 10 s (bands at 21 k-points) to 14 s (bands at 202 k-points) on 16 vCPUs (AMD EPYC), summing to 35 s.", "r²SCAN+rVV10 single point with density of states (8 atoms, 100 k-points, 800-point k-mesh for the density of states, spin-polarised): 9 s on 16 vCPUs (AMD EPYC).", "r²SCAN+rVV10+SOC single point with density of states (8 atoms, 100 k-points, 800-point k-mesh for the density of states): 26 s on 16 vCPUs (Intel Xeon).", "Together these used 1.8 vCPU-hours."]}}